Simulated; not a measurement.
{"formula": "Ba2MgMoO6", "space_group": "Fm-3m", "property": "large polarons", "method": {"name": "r²SCAN, by Fröhlich's model and Feynman's solution of it, from the band masses, the Born charges and the vibrations at Γ", "program": "dft", "known_error": "In our tests on six simple semiconductors and halides, the electrons' coupling lay within 20% of the value that follows from measurements in five (listed by Devreese, arXiv:cond-mat/0004497) and was half of it in CuCl (whose measured phonon we took from memory), and holes, edges of d or f bands and compounds of Pb, Bi or Po weren't tested."}, "notes": ["Masses are in electron masses, at the polar phonons' energy from each band edge, and α is the Fröhlich coupling. The model leaves out short-range forces, which can trap a carrier whatever its α.", "The remaining notes are on the crystal's structure and ground state.", "The gap in r²SCAN is typically 20 to 30% too narrow, by our tests."], "values": {"electron_frohlich_coupling": 2.86, "electron_polaron_binding_meV": 204, "electron_polaron_mass_m_e": 2.3, "hole_frohlich_coupling": 3.88, "hole_polaron_binding_meV": 282, "hole_polaron_mass_m_e": 5.7, "mean_longitudinal_polar_phonon_meV": 69}, "structure": {"cell": {"a": 8.098}, "sites": [["Ba", "8c", 0.25, 0.25, 0.25], ["Mg", "4a", 0, 0, 0], ["Mo", "4b", 0.5, 0.5, 0.5], ["O", "24e", 0.2618, 0, 0]], "relaxed_in": "r²SCAN", "starting_structure": "a calculated one from the Materials Cloud three-dimensional crystals database, as copied in the data set Massive Atomic Diversity"}, "ground_state": {"method": "r²SCAN", "program": "dft", "energy_above_hull_meV_per_atom": 0, "magnetic_order": "none"}, "notes_on_the_results": {"notes": ["ε∞ is 4.53 and ε₀ is 22.9, and 1/ε∞ − 1/ε₀, as a mean over directions, is 0.177. The longitudinal polar modes that screen most lie between 58 and 87 meV.", "Electrons, at X: the conductivity mass is 1.2, and α uses ⟨√m⟩² = 1.3. Summed over the polar modes, α is 2.86, and with a mean phonon of 69 meV the length √(ħ/2mω) is 6.6 Å. The polaron is bound by 204 meV, and its mass is 2.3. By direction and band, the masses run from about 0.88 to 3.0 or more, so one mass stands for them only roughly.", "Holes, at Γ: the conductivity mass is 2.1, and α uses ⟨√m⟩² = 2.3, over 3 bands. Summed over the polar modes, α is 3.88, and with a mean phonon of 69 meV the length √(ħ/2mω) is 4.9 Å. The polaron is bound by 282 meV, and its mass is 5.7. The bands' mixing, which is left out, would make the polaron heavier. By direction and band, the masses run from about 1.3 to 16 or more, so one mass stands for them only roughly. So heavy a carrier, with so short a length, may really be a small polaron, which this model doesn't describe. At X the valence bands are within 0.05 eV of this edge, which a parabola with that conductivity mass wouldn't be, so the holes' values are rough."]}, "run_times": {"this_property": ["r²SCAN DFPT Γ-point phonons, permittivity and Born charges with their ground state (10 atoms, 5×5×5 k-mesh, 6×6×6 k-mesh for the field's response in a reduced basis): 69 s on 16 vCPUs (AMD EPYC).", "r²SCAN single point with band energies, 2 runs (10 atoms, 4×4×4 k-mesh): 4 s (bands at 56 k-points) and 4 s (bands at 49 k-points) on 4 vCPUs (AMD EPYC).", "Together these used 19 vCPU-minutes."]}}